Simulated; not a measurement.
{"material": "amorphous In₄₈Ga₂₈Zn₂₄ oxide", "nominal_atomic_percent": {"Ga": 11.76, "In": 20.17, "O": 57.98, "Zn": 10.08}, "how_its_cells_were_made": "The learned potential PET-MAD-S 1.6 cooled 6 melts of about 100 atoms (starting temperature 3100 to 3500 K) at 69 to 230 K/ps, with its pressure corrected to DFT's, to 45% of their starting temperature, and then to 300 K in a few ps. VASP, in r²SCAN+rVV10 without spin, then relaxed each glass's atoms and volume at 0 K. Springs kept the hot anions from pairing. So fast a quench leaves more disorder than a real glass has, and the composition may really crystallise or unmix.", "cell": "Number 6 of 6. One cell's values scatter about the glass's.", "atoms_in_the_cell": {"Ga": 12, "In": 20, "O": 58, "Zn": 10}, "structure": {"method": "A learned potential's quench, last relaxed in r²SCAN+rVV10 by our DFT code.", "cubic_cell_side_angstrom": 10.824, "positions_angstrom": {"Ga": [[3.4, 3.65, 3.5], [4.47, 1.44, 5.52], [3.48, 1.26, 0.94], [3.46, 3.99, 10.31], [5.3, 4.56, 1.67], [9.17, 8.91, 10.66], [9.59, 5.22, 0.37], [1.46, 9.1, 4.43], [0.7, 6.57, 6.11], [1.46, 4.47, 1.44], [8.41, 4.59, 2.79], [8.7, 5.32, 5.64]], "In": [[8.71, 2.18, 5.14], [9.33, 6.32, 8.46], [9.02, 8.48, 5.99], [3.92, 7.19, 2.16], [8.51, 3.22, 8.11], [2.84, 3.54, 6.89], [1.29, 9.89, 1.14], [9.37, 10.13, 3.19], [6.3, 1.8, 2.74], [5.87, 4.62, 5.08], [2.82, 0.87, 8.63], [9.2, 1.78, 0.71], [3.93, 8.91, 9.69], [3.82, 6.35, 7.67], [6.44, 10.11, 0.91], [7.17, 10.81, 8.47], [1.47, 6.89, 10.56], [6.59, 6.14, 10.22], [7.19, 7.48, 2.76], [0.44, 0.69, 6.34]], "O": [[4.91, 10.6, 5.0], [5.62, 2.55, 4.56], [1.39, 2.33, 7.83], [7.57, 3.75, 6.15], [0.07, 2.01, 4.77], [9.38, 4.08, 4.27], [8.2, 9.12, 1.43], [2.86, 4.69, 8.73], [8.13, 1.06, 3.52], [2.89, 8.24, 0.64], [5.87, 6.34, 1.37], [4.19, 2.95, 1.95], [4.01, 2.12, 10.16], [9.22, 1.37, 7.04], [8.29, 7.48, 9.89], [9.79, 4.68, 7.18], [8.2, 4.83, 9.8], [3.04, 8.54, 3.5], [0.81, 10.57, 8.17], [4.78, 7.57, 6.26], [0.14, 8.59, 10.71], [6.86, 3.76, 2.29], [1.55, 4.98, 5.92], [8.78, 10.52, 9.83], [1.83, 8.02, 5.9], [3.44, 9.82, 7.86], [7.47, 9.38, 7.11], [10.58, 7.62, 7.4], [8.74, 6.21, 1.85], [4.45, 5.19, 3.37], [1.62, 3.87, 3.11], [2.28, 0.63, 2.21], [2.06, 10.73, 5.13], [3.04, 5.45, 0.84], [5.73, 10.01, 9.83], [7.13, 1.4, 0.75], [4.93, 0.42, 1.89], [8.22, 8.63, 4.08], [2.43, 7.49, 8.81], [5.32, 7.2, 8.99], [4.11, 1.82, 7.25], [7.37, 5.75, 4.16], [2.72, 10.73, 10.53], [7.96, 6.69, 6.79], [9.89, 2.42, 9.64], [0.36, 8.81, 2.89], [2.99, 2.51, 4.87], [6.92, 2.0, 8.65], [1.73, 3.28, 0.08], [10.34, 9.92, 5.2], [4.51, 4.74, 6.55], [0.43, 5.99, 1.45], [5.53, 8.7, 2.32], [9.57, 3.71, 1.46], [5.37, 4.31, 10.58], [10.13, 6.59, 4.85], [0.02, 5.45, 9.79], [10.32, 0.29, 1.56]], "Zn": [[4.3, 9.98, 3.28], [10.16, 0.65, 8.9], [10.41, 6.99, 2.93], [1.44, 8.81, 7.75], [0.69, 3.57, 9.22], [5.98, 2.43, 10.21], [6.37, 7.82, 7.26], [1.62, 1.36, 3.79], [0.47, 3.94, 4.7], [3.97, 9.28, 6.07]]}}, "density": {"method": "The volume that VASP's r²SCAN+rVV10 gave after the learned potential's quench.", "known_error": "It was 4% from the measured density (root mean square) in 45 oxide glasses and dense films.", "g_per_cm3": 6.17}, "thermal_conductivity": {"method": "Calculated by the harmonic theory of Allen and Feldman, in r²SCAN+rVV10 without spin, by our plane-wave PAW DFT code. That relaxed the cell's atoms again at its volume, to 0.003 eV/Å, and found its force constants by perturbation theory, at 500 eV and Γ. They were interpolated to 4×4×4 wavevectors, with the long-ranged forces of the Born charges. A mode's diffusivity sums its couplings to the others by the heat flux, and we gave that sum's delta function a Gaussian's standard deviation of 1 meV, which is four spacings of the lower half of the modes. The modes have Bose–Einstein statistics, and the structure is frozen at every temperature. Anharmonicity, the long free paths of sound waves, any electrons' heat and a film's interfaces are left out.", "known_error": "It usually reads low, and it failed its check on films. For about 55 bulk oxide glasses at room temperature, it gave a median 0.8 of the measured value, and 0.65 to 1.1 for eight in ten. About a quarter of those were measured as diffusivities, which we multiplied by our own heat capacities. For 19 oxide and nitride films the median was 0.8 too, but that range was 0.5 to 1.6, and it predicted the changes between one laboratory's films no better than assuming none. In–Zn and In–Ga–Zn oxides read 0.45 to 0.75, and no oxide of Hf or Zr could be checked. Other temperatures are nearly unchecked, and the cold values can be much lower still, as Si₃N₄'s was at 100 K.", "at_300_k_w_per_m_k": 0.78, "along_x_y_and_z_at_300_k_w_per_m_k": [0.76, 0.827, 0.755], "by_temperature_w_per_m_k": {"100 K": 0.445, "150 K": 0.58, "200 K": 0.673, "250 K": 0.736, "300 K": 0.78, "400 K": 0.833, "500 K": 0.862, "600 K": 0.879}}, "dielectric_response": {"method": "Perturbation theory in r²SCAN+rVV10 by our DFT code, on a shifted 2×2×2 mesh, with the ions' part from the harmonic modes at Γ. One soft mode can dominate that part in a cell.", "known_error": "These weren't themselves checked against measurements. In 356 oxide cells both constants were a median 2% above those of a method in VASP, whose static constant erred by about 25% against measured oxides. That one was 1.6 to 1.8 times too high for five of nine films with much La or Zr, and only 0.4 to 0.6 of the four highest measured constants, those of Nb₂O₅, SrTa₂O₆, LaLuO₃ and a bismuth borate.", "electronic_dielectric_constant": 4.16, "static_dielectric_constant": 14.8, "mean_born_charges_e": {"Ga": 2.91, "In": 3.22, "O": -2.08, "Zn": 2.15}}, "notes_on_the_results": {"remarks": ["1 of the 6 melts showed Bragg peaks at first, and ended amorphous only when cooled again, faster."]}, "run_times": ["r²SCAN+rVV10 relaxation, perturbation theory with a field and Allen–Feldman sums in our DFT code (100 atoms): 713 s on 16 vCPUs (AMD EPYC)."]}